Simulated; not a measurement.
{"subject": "Diffusion of one Ir adatom at a B step (with a triangular microfacet), with In in every second site of its edge, of Ir(111)", "series": ["Ir adatoms at a B step (with a triangular microfacet) of Ir(111), with a solute in its edge, in which the solute changes"], "substrate": "The cell has In₂Ir₉₄ and one adatom, in 10.84 × 12.72 Å at 90°, and is 24.9 Å high. It was cut from the fcc crystal (a = 3.834 Å in r²SCAN+rVV10), with close-packed rows along x, and its lowest 48 atoms are held. The slab is the vicinal (3 3 2) face, whose straight steps have no kinks and lie only five or six rows apart. The added element's arrangement is a chosen model, and wasn't compared with others, such as mixed, clustered or misfitted ones. The clean slab was relaxed in each semilocal method, also from one random shake, which found nothing lower by over 0.02 eV. No other reconstruction was tried, whatever the real face does.", "method": {"r²SCAN+rVV10": "Plane-wave PAW in the DFT code, with a cutoff of 570 eV (the middle of a smooth one), 3 × 3 k-points centred on Γ, Gaussian smearing of 0.15 eV extrapolated to zero, and a dipole correction. Spin is collinear, with a free moment. Each site and saddle is converged to 0.03 eV/Å on DFT's own forces, and each saddle's DFT curvature along its path is negative or nearly zero, unless a doubt says otherwise. Forces had an SCF tolerance of 1e-6 eV an atom, which is looser than the default. Each energy had the default, and the program's search for lower electronic states.", "PBEsol": "Converged in the same way at its own lattice constant (-0.1%), with a cutoff of 420 eV. Its points began at r²SCAN+rVV10's, and it had no search of its own for other sites or paths.", "RPBE": "Converged in the same way at its own lattice constant (+1.4%), with a cutoff of 420 eV. r²SCAN+rVV10's points didn't give its barriers, so it had a search of its own, from those paths.", "search": "The learned potential PET-MAD-S v1.6.0, corrected to this case's 65 r²SCAN+rVV10 points, proposed the structures. From 22 unlike places it found 10 sites and traced 7 paths between sites, and 6 exchanges with one surface atom, of which DFT followed the lowest if it came within about 0.6 eV of the hops. Every energy here is DFT's, but which sites a saddle joins, and the stability of each point in other directions, rest on that corrected potential.", "left_out": "The energies have no zero-point or thermal part, and no spin–orbit coupling. The cell is neutral, and the surface has no defects but those named."}, "known_errors": ["Against 5 measured barriers along steps, r²SCAN+rVV10's median error is 35% (0.27 eV), and against 10 measured Ehrlich–Schwoebel barriers it is 0.15 eV (120% of their mean size), with 0.68 eV the worst. PBEsol's are 39% and 136%, and RPBE's 30% and 98%. Always guessing the median measured value would err by 18% and 0.05 eV (44%), so both miss our marks. It was noticed afterwards that one measured descent probably counts from a trap at the step's brink. Counted so, r²SCAN+rVV10's median error falls to 0.10 eV (85%), which still misses. Real steps have kinks, at which descent can be easier. On flat faces, mostly of metals, r²SCAN+rVV10's barriers have a median error of 26% against 87 measurements, which misses our mark of 20%.", "Against 26 measured adsorption energies of metal atoms, nearly all on metals, r²SCAN+rVV10's median error is 26% (0.53 eV; always guessing the measured median gives 15%), and it binds too strongly in 21. That misses our mark of 10%.", "A harder search from other starts, begun on another potential, was made for 7 random cases of this sort (1 slower one had not ended, and may do worse). It changed none of 27 barriers by over 0.03 eV, and 1 more had a value in only one of the searches. Rearranged structures are only met by chance, and it met one over 0.1 eV below the usual search's lowest in none of those cases.", "In 4 random cases at steps, one more layer with a finer k-mesh and more vacuum changed barriers by a mean of 0.02 eV (4% of their mean size) and at most 0.05 eV, and adsorption energies by a mean of 0.01 eV (1% or less of their mean size) and at most 0.01 eV. It changed one case's Ehrlich–Schwoebel barriers by more, from +0.09 to -0.06 eV by a hop, and from -0.07 to -0.16 by exchange. Wider terraces weren't tried. "], "meanings": "An adsorption energy is from the clean slab and the free atom, and is negative where the atom binds. The terrace's hop runs along the step, between the first and second rows behind the edge's own. A barrier for descending counts from the lowest site at the brink, or from the terrace's if the brink has none. An Ehrlich–Schwoebel barrier is the descent's saddle less that of the terrace's hop. In an exchange the adatom takes the place of an atom of the edge, and pushes it out to the step's foot. Exchange on the terrace and along the foot isn't covered, though on some (100) faces it is the terrace's easier move.", "doubts": ["Some of these results are doubtful; see the notes after them."], "energies_eV": {"barrier for hopping on the terrace": {"r²SCAN+rVV10": 0.357, "PBEsol": 0.374, "RPBE": 0.359}, "barrier for hopping along the step's foot": {"r²SCAN+rVV10": 0.844, "PBEsol": 0.814, "RPBE": 0.723}, "barrier for descending by a hop": {"r²SCAN+rVV10": 0.984, "PBEsol": 1.089, "RPBE": 0.868}, "Ehrlich–Schwoebel barrier, by a hop": {"r²SCAN+rVV10": 0.554, "PBEsol": 0.559, "RPBE": 0.374}, "barrier for descending by exchange": {"r²SCAN+rVV10": 0.347, "PBEsol": 0.411, "RPBE": 0.36}, "Ehrlich–Schwoebel barrier, by exchange": {"r²SCAN+rVV10": -0.083, "PBEsol": -0.12, "RPBE": -0.134}, "energy at the step's foot, from the terrace": {"r²SCAN+rVV10": -1.115, "PBEsol": -1.177, "RPBE": -0.898}, "adsorption energy at the step's foot": {"r²SCAN+rVV10": -6.481, "PBEsol": -7.21, "RPBE": -5.566}, "adsorption energy in the rearranged structure": {"r²SCAN+rVV10": -7.546}}, "agreement_between_methods": ["The barrier for hopping along the step's foot spans 0.121 eV among these 3 methods, or 15% of their mean size.", "The adsorption energy at the step's foot spans 1.644 eV among these 3 methods, or 26% of their mean size.", "Of descent by a hop and descent by exchange, descent by exchange is lower in r²SCAN+rVV10, PBEsol and RPBE.", "They agree on the sign of each energy that more than one of them gives."], "sites_and_saddles_in_r²SCAN+rVV10": {"terrace site": {"nearest_neighbours_A": "2 Ir at 2.45, 1 Ir at 2.47", "distance_beyond_the_edge's_row_A": -3.04, "height_over_the_edge's_row_A": 1.94, "most_displaced_atom_of_the_slab": "Ir, by 0.14 Å", "adatom's_Bader_charge_e": -0.09, "adatom's_Hirshfeld_moment_muB": 1.09, "cell's_moment_muB": 3.15, "change_in_the_work_function_eV": -0.35, "atoms_around_the_adatom_A": "Ir 0.00 0.00 0.00; Ir 1.44 1.08 -1.66; Ir -1.44 1.08 -1.66; Ir 0.00 -1.32 -2.09; In 0.00 3.52 -1.03; Ir 2.74 -1.23 -2.15; Ir -2.74 -1.23 -2.15"}, "saddle on the terrace": {"energy_over_the_terrace_site_eV": 0.357, "nearest_neighbours_A": "1 Ir at 2.41, 1 Ir at 2.42", "distance_beyond_the_edge's_row_A": -3.4, "height_over_the_edge's_row_A": 1.94, "most_displaced_atom_of_the_slab": "Ir, by 0.18 Å", "adatom's_Bader_charge_e": -0.06, "adatom's_Hirshfeld_moment_muB": 1.25, "cell's_moment_muB": 1.84, "change_in_the_work_function_eV": -0.33, "adatom's_rough_share_of_the_motion_along_the_path": 0.93, "atoms_around_the_adatom_A": "Ir 0.00 0.00 0.00; Ir 0.74 -0.95 -2.08; Ir -0.75 1.56 -1.69; Ir 1.95 1.39 -1.65; Ir -2.04 -0.83 -2.04; Ir 0.67 3.75 -1.31; Ir 3.41 -0.84 -2.09; Ir -0.70 -3.17 -2.50; Ir -3.47 1.41 -1.72; Ir -0.70 0.29 -4.10"}, "site at the brink": {"energy_over_the_terrace_site_eV": -0.073, "nearest_neighbours_A": "2 Ir at 2.45, 1 Ir at 2.54", "distance_beyond_the_edge's_row_A": -1.65, "height_over_the_edge's_row_A": 1.97, "most_displaced_atom_of_the_slab": "Ir, by 0.10 Å", "adatom's_Bader_charge_e": -0.12, "adatom's_Hirshfeld_moment_muB": 0.62, "cell's_moment_muB": 0.53, "change_in_the_work_function_eV": -0.36, "atoms_around_the_adatom_A": "Ir 0.00 0.00 0.00; Ir 1.40 -0.33 -1.98; Ir -1.40 -0.33 -1.98; Ir 0.00 1.95 -1.63; Ir 0.00 -2.60 -2.43; In -2.74 2.14 -1.30; In 2.74 2.14 -1.30; Ir 0.00 0.93 -4.04"}, "saddle of the descent by a hop": {"energy_over_the_terrace_site_eV": 0.911, "nearest_neighbours_A": "1 Ir at 2.28, 1 In at 2.58", "distance_beyond_the_edge's_row_A": 0.77, "height_over_the_edge's_row_A": 1.97, "most_displaced_atom_of_the_slab": "In, by 0.21 Å", "adatom's_Bader_charge_e": -0.31, "adatom's_Hirshfeld_moment_muB": 0.79, "cell's_moment_muB": 0.68, "change_in_the_work_function_eV": -0.19, "adatom's_rough_share_of_the_motion_along_the_path": 0.98, "atoms_around_the_adatom_A": "Ir 0.00 0.00 0.00; Ir 0.92 -0.41 -2.05; In -2.00 -0.25 -1.61; Ir -0.44 -2.70 -2.46; In 3.58 -0.32 -1.69; Ir -0.46 0.85 -3.99"}, "saddle of the descent by exchange": {"energy_over_the_terrace_site_eV": 0.275, "nearest_neighbours_A": "1 Ir at 2.40, 2 Ir at 2.43", "distance_beyond_the_edge's_row_A": -1.22, "height_over_the_edge's_row_A": 1.62, "most_displaced_atom_of_the_slab": "Ir, by 0.53 Å", "adatom's_Bader_charge_e": -0.16, "adatom's_Hirshfeld_moment_muB": 0.98, "cell's_moment_muB": 1.99, "change_in_the_work_function_eV": -0.14, "adatom's_rough_share_of_the_motion_along_the_path": 0.44, "atoms_around_the_adatom_A": "Ir 0.00 0.00 0.00; Ir 0.00 2.01 -1.32; Ir 1.47 -0.88 -1.71; Ir -1.48 -0.88 -1.71; In 2.72 1.66 -1.00; In -2.72 1.66 -1.00; Ir 0.00 0.44 -3.65; Ir 0.00 -3.11 -2.16"}, "site at the step's foot": {"energy_over_the_terrace_site_eV": -1.115, "nearest_neighbours_A": "1 Ir at 2.48, 1 Ir at 2.53, 1 Ir at 2.54, 1 Ir at 2.76, 1 In at 2.79", "distance_beyond_the_edge's_row_A": 2.3, "height_over_the_edge's_row_A": -0.06, "most_displaced_atom_of_the_slab": "In, by 0.20 Å", "adatom's_Bader_charge_e": -0.19, "adatom's_Hirshfeld_moment_muB": 0.08, "cell's_moment_muB": 0.91, "change_in_the_work_function_eV": -0.05, "atoms_around_the_adatom_A": "Ir 0.00 0.00 0.00; Ir 1.04 -2.22 -0.34; Ir 1.13 1.33 -1.83; Ir -0.26 -1.03 -2.31; Ir -1.61 1.25 -1.86; In -1.73 -2.18 0.18; Ir 2.49 -1.01 -2.29; Ir -2.99 -1.02 -2.28; Ir -0.25 3.61 -1.50"}, "saddle along the step's foot": {"energy_over_the_terrace_site_eV": -0.271, "nearest_neighbours_A": "1 Ir at 2.40, 1 Ir at 2.41, 2 Ir at 2.87", "distance_beyond_the_edge's_row_A": 2.32, "height_over_the_edge's_row_A": 0.02, "most_displaced_atom_of_the_slab": "Ir, by 0.10 Å", "adatom's_Bader_charge_e": -0.11, "adatom's_Hirshfeld_moment_muB": 0.88, "cell's_moment_muB": 1.39, "change_in_the_work_function_eV": -0.05, "adatom's_rough_share_of_the_motion_along_the_path": 0.96, "atoms_around_the_adatom_A": "Ir 0.00 0.00 0.00; Ir 0.00 1.37 -1.97; Ir 0.00 -2.38 -0.39; Ir 1.36 -1.01 -2.32; Ir -1.36 -1.01 -2.32; In -2.72 -2.16 0.00; In 2.72 -2.16 0.00; Ir 2.73 1.30 -2.00; Ir -2.73 1.30 -2.00; Ir 1.36 3.61 -1.59; Ir -1.36 3.61 -1.59"}, "rearranged structure": {"energy_over_the_terrace_site_eV": -2.18, "nearest_neighbours_A": "1 Ir at 2.60, 3 Ir at 2.64, 1 Ir at 2.67, 1 Ir at 2.68, 1 Ir at 2.71, 1 In at 2.85", "distance_beyond_the_edge's_row_A": -0.03, "height_over_the_edge's_row_A": 0.0, "most_displaced_atom_of_the_slab": "In, by 2.68 Å, with its neighbours 2 Ir at 2.79, 2 Ir at 2.81, 1 Ir at 2.85 Å", "adatom's_Bader_charge_e": -0.17, "adatom's_Hirshfeld_moment_muB": 0.0, "change_in_the_work_function_eV": 0.0, "atoms_around_the_adatom_A": "Ir 0.00 0.00 0.00; Ir -0.01 -1.05 -2.38; Ir 1.35 -2.24 -0.37; Ir 2.64 0.01 0.00; Ir -1.38 -2.23 -0.37; Ir 1.37 1.32 -1.87; Ir -2.68 0.01 0.02; Ir -1.38 1.28 -1.94; In -1.38 2.41 0.61; Ir 2.71 -1.04 -2.37; Ir -2.74 -1.03 -2.36; Ir 0.00 3.61 -1.53"}}, "clean_surface": {"work_function_eV": {"r²SCAN+rVV10": 5.18, "PBEsol": 5.16, "RPBE": 4.89}}, "free_atom": {"moment_muB": {"r²SCAN+rVV10": 3.0, "PBEsol": 3.0, "RPBE": 3.0}}, "notes_on_the_results": {"doubts": ["The search met a structure in which the atom has gone beneath the surface, or displaced or reacted with its atoms, and which is 1.06 eV lower in r²SCAN+rVV10 and 0.98 eV lower in RPBE. So any barriers are those of a metastable adatom, and the barrier to that structure, which wasn't calculated, may be lower.", "In RPBE a path between sites leads down into a rearranged structure, on the corrected potential. It wasn't counted as a hop, so the atom may well sink or react before it hops, and no rates are given.", "For the clean slab, the program warned in r²SCAN+rVV10 that it couldn't rule out a lower magnetic state."]}, "run_times": ["r²SCAN+rVV10 relaxation of a bulk metal in the DFT code (1 atoms): 12 s on 8 vCPUs (AMD EPYC).", "r²SCAN+rVV10 relaxation of a clean slab (96 atoms): 6,634 s on 16 vCPUs (Intel Xeon).", "search for sites and paths on the learned potential PET-MAD-S v1.6.0 (97 atoms): 753 s on 8 vCPUs (Intel Xeon).", "r²SCAN+rVV10 single points that steer the search in the DFT code, 10 runs (97 atoms): 1,027 to 2,145 s each on 16 vCPUs (AMD EPYC, Intel Xeon).", "search for sites and paths on the learned potential PET-MAD-S v1.6.0, corrected to the DFT points so far, 2 runs (97 atoms): 1,097 to 1,402 s each on 16 vCPUs (AMD EPYC).", "search for sites and paths on the learned potential PET-MAD-S v1.6.0, corrected to the DFT points so far, 9 runs (97 atoms): 609 to 1,792 s each on 8 vCPUs (AMD EPYC, Intel Xeon).", "r²SCAN+rVV10 points that settle a minimum, and its search for lower states, in the DFT code, 3 runs (97 atoms): 1,719 to 6,306 s each on 16 vCPUs (AMD EPYC, Intel Xeon).", "r²SCAN+rVV10 points that settle a saddle, and its search for lower states, in the DFT code, 8 runs (97 atoms): 101 to 218 s each on one H100.", "r²SCAN+rVV10 points that settle a minimum, and its search for lower states, in the DFT code, 2 runs (97 atoms): 79 to 106 s each on one H100.", "r²SCAN+rVV10 single points that steer the search in the DFT code, 3 runs (97 atoms): 25 to 37 s each on one H100.", "r²SCAN+rVV10 single point of a clean slab, with the search for lower states, in the DFT code (96 atoms): 4,220 s on 16 vCPUs (Intel Xeon).", "r²SCAN+rVV10 states of a free atom in the DFT code (1 atoms): 242 s on 8 vCPUs (AMD EPYC).", "r²SCAN+rVV10 single points for the adatom's vibrations in the DFT code, 3 runs (97 atoms): 1,949 to 2,923 s each on 16 vCPUs (AMD EPYC, Intel Xeon).", "r²SCAN+rVV10 single points for the adatom's vibrations in the DFT code, 3 runs (97 atoms): 69 to 86 s each on one H100.", "PBEsol relaxation of a bulk metal in the DFT code (1 atoms): 8 s on 8 vCPUs (AMD EPYC).", "PBEsol relaxation of a clean slab, 2 runs (96 atoms): 75 to 939 s each on 16 vCPUs (AMD EPYC, Intel Xeon).", "PBEsol single point of a clean slab, with the search for lower states, in the DFT code (96 atoms): 949 s on 16 vCPUs (AMD EPYC 9755).", "PBEsol states of a free atom in the DFT code (1 atoms): 30 s on 8 vCPUs (AMD EPYC).", "PBEsol points that settle a minimum, and its search for lower states, in the DFT code, 3 runs (97 atoms): 493 to 1,000 s each on 16 vCPUs (AMD EPYC, AMD EPYC 9755).", "PBEsol points that settle a saddle, and its search for lower states, in the DFT code, 6 runs (97 atoms): 57 to 89 s each on one H100.", "RPBE relaxation of a bulk metal in the DFT code (1 atoms): 9 s on 8 vCPUs (AMD EPYC).", "RPBE relaxation of a clean slab, 2 runs (96 atoms): 100 to 417 s each on 16 vCPUs (AMD EPYC, Intel Xeon).", "RPBE single point of a clean slab, with the search for lower states, in the DFT code (96 atoms): 554 s on 16 vCPUs (Intel Xeon).", "RPBE states of a free atom in the DFT code (1 atoms): 49 s on 8 vCPUs (AMD EPYC).", "RPBE points that settle a minimum, and its search for lower states, in the DFT code, 3 runs (97 atoms): 660 to 937 s each on 16 vCPUs (AMD EPYC).", "RPBE points that settle a saddle, and its search for lower states, in the DFT code, 10 runs (97 atoms): 42 to 82 s each on one H100.", "RPBE single points that steer the search in the DFT code, 7 runs (97 atoms): 14 to 36 s each on one H100.", "RPBE points that settle a minimum, and its search for lower states, in the DFT code (97 atoms): 37 s on one H100."]}